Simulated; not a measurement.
{"title": "HF turning NH₂ into NH₃, with NH₃ as the proton's relay, on aminated monoclinic HfO₂(001), with 3.8 bridging NH₂ and 3.8 bridging OH per nm²", "sort": "an anion's removal by an acid", "process": "chemical etching, by neutral molecules or atoms in a vacuum, with no ions, light or solvent", "equation": "*Hf + *NH₂ + HF(g) + NH₃(g) → *Hf–F + NH₃(g) + NH₃(g)", "notation": "A star marks an atom that is bound to the rest of the solid, a dot a dangling bond, and (g) one molecule or atom in the gas.", "surface": "aminated monoclinic HfO₂(001), with 3.8 bridging NH₂ and 3.8 bridging OH per nm².", "molecules": ["HF, hydrogen fluoride", "NH₃, ammonia"], "series": [{"series": "A molecule parts over two of the surface's atoms (the etchant: HF; the surface: aminated monoclinic HfO₂(001), with 3.8 bridging NH₂ and 3.8 bridging OH per nm²; the atoms to which its halves are drawn: Hf and NH₂)", "what_changes": "the proton's relay", "here": "NH₃"}, {"series": "A molecule parts over two of the surface's atoms (the etchant: HF; the proton's relay: NH₃; the atoms to which its halves are drawn: a cation and NH₂)", "what_changes": "the surface and its site", "here": "aminated monoclinic HfO₂(001), with 3.8 bridging NH₂ and 3.8 bridging OH per nm²; Hf and NH₂"}], "method": {"slab": "The slab was cut from the bulk crystal, with 4 trilayers, of which the lowest is held. NH₃ was split on it, at places that were sought with the learned potential PET-MAD and ranked in r²SCAN+rVV10. Its back has the same ending, which is held too. For this record DFT relaxed all but the 40 held atoms of the slab's 128 (Hf₃₂N₈H₂₄O₆₄), in a periodic cell of 10.18 by 10.37 Å at 90° (1.06 nm²) that is 27.5 Å high.", "dft": "Plane-wave PAW DFT, with a cutoff of 570 eV (around which the plane waves fade out), the Γ point alone, Gaussian smearing of 0.01 eV and a dipole correction. Each gas is one molecule in a box, at the same cutoff. Structures were converged on r²SCAN+rVV10's own forces, to 0.03 eV/Å unless a doubt says otherwise, by our optimiser, in which a learned potential only chooses the next point. Each energy is then a single point with a search for lower electronic states, magnetic ones included. The values in HSE06-D3(BJ), rev-vdW-DF2, RPBE and ωB97M-V are such single points on r²SCAN+rVV10's structures, and not those methods' own minima or saddles. RPBE has no dispersion term, so can put a state that dispersion binds, as it does a large adsorbed molecule, far too high.", "search": "Paths were searched with the potential PET-MAD (PET-MAD-S 1.6, learned from r²SCAN without spin), with D3(BJ) added. From 3 choices of reacting atoms it relaxed 164 poses with the bonds half made, tried to climb from 14 of them to saddles, and drove the bonds from 16 other starts, and found 15 paths, repeats included. The choices were of these sorts: over two bonded atoms; over two atoms that aren't bonded. 4 of the lowest paths were then tried in DFT. The record gives one that runs downhill from the gas if there is one, and otherwise the lowest, preferring those without side reactions. Each saddle has a negative curvature in DFT, and was followed down on both sides. A lower path, or another reaction altogether, may exist. Any barrier between the gas and the path's start wasn't searched for in DFT. Beside those counts, a second search from 29 new starts, with another learned potential, offered DFT one further path. The path that is given came from it. The lowest product was also sought by a second search, from new starts. DFT also relaxed an adsorbed form that an earlier search had met on this surface, for this step or another. That gave the adsorbed complex.", "zero_point_terms": "They are harmonic, from the vibrations of 17 atoms at and around the reacting bonds, with all the others held.", "warnings": "The optimiser's points go through the program's interface for dynamics, which can warn of a trajectory's energy whenever the search jumps to an unrelated structure. A real change of electronic state at a given structure shows against its single point, and is then listed as a doubt."}, "known_errors": ["This sort of step hasn't been checked against measurements. Where 17 saddles from the same search were set against experiments, mostly for small molecules on silicon and metals, r²SCAN+rVV10's energy from the gas was off by 0.38 eV on average (70% of their mean size), and too low in 16.", "In a random 44 steps with a whole barrier, a harder search from another seed moved that by a mean 0.04 eV (3%), and lowered no highest saddle by over 0.05 eV, but in two it found only a barrier 0.3 or 0.5 eV (5 or 48%) higher. Of eight with a partial or stray path, it lowered one by 1.05 eV (75% of those barriers' mean). Of 11 with no barrier, it gave a saddle in one. ", "Energies are electronic ones, extrapolated to no smearing, with no zero-point, thermal or entropy terms and no spin–orbit coupling. They hold for this slab and coverage, and the slab's size wasn't varied for this case."], "doubts": ["Some of these results are doubtful; see the notes after them."], "reacting_bonds": {"mechanism_searched": "The molecule's F goes to Hf. Its H goes to NH₂, which leaves as NH₃. The proton goes by way of NH₃, which takes it and gives up one of its own.", "site_and_mechanism": "over two bonded atoms", "bonds_to_form": ["Hf101–F129", "N131–H130", "N117–H132"], "bonds_to_break": ["F129–H130", "N131–H132"], "bonds_free_to_break_or_stay": ["N117–Hf98", "N117–Hf101"]}, "outcome": "One saddle was found on the path. The step's largest rise is from the path's end to the products apart.", "values": [{"quantity": "barrier", "definition": "The energy of the saddle less that of the adsorbed complex. The path itself starts 0.37 eV above the latter, and no barrier between those two was calculated.", "eV": {"r²SCAN+rVV10": 0.45, "HSE06-D3(BJ)": 0.59, "rev-vdW-DF2": 0.42, "RPBE": 0.43, "ωB97M-V": 0.58}, "agreement": "The slab's 4 methods with dispersion span 0.17 eV, or 38% of r²SCAN+rVV10's value.", "zero_point_term_to_add_eV": {"r²SCAN+rVV10": -0.02}}, {"quantity": "saddle's energy from the gas", "definition": "The energy of the saddle less that of the reactants apart. It's negative where the saddle lies below the gas's level.", "eV": {"r²SCAN+rVV10": -1.39, "HSE06-D3(BJ)": -1.16, "rev-vdW-DF2": -1.18, "RPBE": -0.3, "ωB97M-V": -1.16}, "agreement": "The slab's 4 methods with dispersion agree on the sign, and span 0.23 eV, or 17% of r²SCAN+rVV10's value. RPBE, without dispersion, has the same sign as r²SCAN+rVV10.", "zero_point_term_to_add_eV": {"r²SCAN+rVV10": 0.17}}, {"quantity": "reverse barrier", "definition": "The energy of the saddle less that of the path's end.", "eV": {"r²SCAN+rVV10": 0.61, "HSE06-D3(BJ)": 0.67, "rev-vdW-DF2": 0.61, "RPBE": 0.94, "ωB97M-V": 0.76}, "agreement": "The slab's 4 methods with dispersion span 0.15 eV, or 25% of r²SCAN+rVV10's value.", "zero_point_term_to_add_eV": {"r²SCAN+rVV10": -0.04}}, {"quantity": "largest rise", "definition": "Each method's own largest rise from one state to a later one, between the reactants and the products, among the states that it calculated. In r²SCAN+rVV10 it's from the path's end to the products apart. In r²SCAN+rVV10 its surface after the step lies 0.80 eV above the lowest product found, so a better way to the gas may need up to that much less.", "eV": {"r²SCAN+rVV10": 1.7, "HSE06-D3(BJ)": 1.63, "rev-vdW-DF2": 1.47, "RPBE": 0.44, "ωB97M-V": 1.7}, "agreement": "The slab's 4 methods with dispersion span 0.23 eV, or 14% of r²SCAN+rVV10's value.", "zero_point_term_to_add_eV": {"r²SCAN+rVV10": -0.2}}, {"quantity": "adsorption energy", "definition": "The energy of the adsorbed complex less that of the reactants apart. It's negative where the gas binds, before it reacts. Only places near the reacting sites were searched.", "eV": {"r²SCAN+rVV10": -1.84, "HSE06-D3(BJ)": -1.75, "rev-vdW-DF2": -1.61, "RPBE": -0.72, "ωB97M-V": -1.75}, "agreement": "The slab's 4 methods with dispersion agree on the sign, and span 0.23 eV, or 12% of r²SCAN+rVV10's value. RPBE, without dispersion, has the same sign as r²SCAN+rVV10.", "zero_point_term_to_add_eV": {"r²SCAN+rVV10": 0.19}}, {"quantity": "reaction energy", "definition": "The energy of the products apart less that of the reactants apart. It's negative where the step releases energy. The surface after was relaxed from this path's end, and may not be in its lowest form.", "eV": {"r²SCAN+rVV10": -0.3, "HSE06-D3(BJ)": -0.21, "rev-vdW-DF2": -0.33, "RPBE": -0.8, "ωB97M-V": -0.22}, "agreement": "The slab's 4 methods with dispersion agree on the sign, and span 0.12 eV, or 40% of r²SCAN+rVV10's value. RPBE, without dispersion, has the same sign as r²SCAN+rVV10.", "zero_point_term_to_add_eV": {"r²SCAN+rVV10": 0.0}}, {"quantity": "reaction energy to the lowest product found", "definition": "The same equation's energy, to the lowest product of a separate search over sites and conformers, which a learned potential proposed and DFT relaxed. No path to that product was calculated. This case's series take this value. Its route or site: over two bonded atoms. In it Hf98 is bonded to O115, O93, O106, F129, O83, O89 and O87; Hf101 is bonded to O114, O95, O89, F129, O107 and O88; F129 is bonded to Hf101 and Hf98.", "eV": {"r²SCAN+rVV10": -1.1, "HSE06-D3(BJ)": -0.94, "rev-vdW-DF2": -1.03, "RPBE": -1.26, "ωB97M-V": -1.06}, "agreement": "The slab's 4 methods with dispersion agree on the sign, and span 0.16 eV, or 15% of r²SCAN+rVV10's value. RPBE, without dispersion, has the same sign as r²SCAN+rVV10."}, {"quantity": "reaction energy before anything leaves", "definition": "The energy of the path's end less that of the reactants apart.", "eV": {"r²SCAN+rVV10": -2.0, "HSE06-D3(BJ)": -1.83, "rev-vdW-DF2": -1.8, "RPBE": -1.24, "ωB97M-V": -1.92}, "agreement": "The slab's 4 methods with dispersion agree on the sign, and span 0.20 eV, or 10% of r²SCAN+rVV10's value. RPBE, without dispersion, has the same sign as r²SCAN+rVV10.", "zero_point_term_to_add_eV": {"r²SCAN+rVV10": 0.21}}, {"quantity": "desorption energy of what leaves", "definition": "The energy of the products apart less that of the path's end. It includes the surface's relaxation afterwards, and no barrier to it was searched for. In r²SCAN+rVV10 its surface after the step lies 0.80 eV above the lowest product found, so a better way to the gas may need up to that much less.", "eV": {"r²SCAN+rVV10": 1.7, "HSE06-D3(BJ)": 1.63, "rev-vdW-DF2": 1.47, "RPBE": 0.44, "ωB97M-V": 1.7}, "agreement": "The slab's 4 methods with dispersion agree on the sign, and span 0.23 eV, or 14% of r²SCAN+rVV10's value. RPBE, without dispersion, has the same sign as r²SCAN+rVV10.", "zero_point_term_to_add_eV": {"r²SCAN+rVV10": -0.2}}], "rate_constants": {"about": "log₁₀ of rates in s⁻¹ over one saddle at one site, by harmonic transition-state theory. Each takes its method's energies, and r²SCAN+rVV10's quantum vibrations of the atoms that the zero-point terms cover, with those under 50 cm⁻¹ raised to that. The spread is that of the methods with dispersion. It isn't the whole error, since tunnelling, other paths, anharmonic motion and the other atoms' entropy are left out. None is given where a barrier is too low for the theory, or from a molecule that the method binds by under 3kT. They haven't been checked against measurements, and aren't rates of growth or etching.", "tables": [{"of": "From the adsorbed complex over the saddle. The molecule can desorb instead, so this doesn't rank gases by how readily they react. The products lie above this saddle, so the whole step can be far slower.", "rates": [{"celsius": 25, "log10_per_second": {"r²SCAN+rVV10": 5.2, "HSE06-D3(BJ)": 2.8, "rev-vdW-DF2": 5.6, "RPBE": 5.5, "ωB97M-V": 2.9}, "spread_in_decades": 2.8}, {"celsius": 250, "log10_per_second": {"r²SCAN+rVV10": 8.3, "HSE06-D3(BJ)": 7.0, "rev-vdW-DF2": 8.6, "RPBE": 8.5, "ωB97M-V": 7.0}, "spread_in_decades": 1.6}, {"celsius": 600, "log10_per_second": {"r²SCAN+rVV10": 10.0, "HSE06-D3(BJ)": 9.2, "rev-vdW-DF2": 10.1, "RPBE": 10.1, "ωB97M-V": 9.2}, "spread_in_decades": 0.9}]}, {"of": "Backwards from the path's end over the saddle. The molecule can desorb instead, so this doesn't rank gases by how readily they react.", "rates": [{"celsius": 25, "log10_per_second": {"r²SCAN+rVV10": 1.8, "HSE06-D3(BJ)": 0.8, "rev-vdW-DF2": 1.8, "RPBE": -3.8, "ωB97M-V": -0.6}, "spread_in_decades": 2.4}, {"celsius": 250, "log10_per_second": {"r²SCAN+rVV10": 5.7, "HSE06-D3(BJ)": 5.1, "rev-vdW-DF2": 5.6, "RPBE": 2.5, "ωB97M-V": 4.3}, "spread_in_decades": 1.4}, {"celsius": 600, "log10_per_second": {"r²SCAN+rVV10": 7.6, "HSE06-D3(BJ)": 7.3, "rev-vdW-DF2": 7.6, "RPBE": 5.7, "ωB97M-V": 6.8}, "spread_in_decades": 0.8}]}]}, "states": {"about": "All of these are r²SCAN+rVV10's, unless a key names another method. An atom's number is its place in the cell, and a bonded neighbour is any atom within about 1.3 times the sum of the covalent radii, which at a saddle can be a mere contact. Energies count from the surface before the step, with any arriving gas far away. An imaginary wavenumber is from DFT's curvature along a direction that the optimiser's model gave, so its size is a lower limit. Stiff vibrations are the harmonic ones above 1300 cm⁻¹, of the atoms around the reacting bonds alone. A slab's gap and edges are those of the whole thin slab at its k-points, surface states and underside included, so they aren't the material's own. Where a molecule has no bound empty level, its LUMO is a state of its box. The dipole is the whole cell's, and is positive where its positive end is on top.", "in_order": [{"state": "the surface before the step", "is": "a minimum", "lengths_Å": {"N117–Hf98": 2.3, "N117–Hf101": 2.2}, "stiff_vibrations_per_cm": [1563, 3121, 3499, 3581], "bonded_neighbours_Å": {"Hf98": "O115 2.02, O93 2.05, O106 2.17, O89 2.20, O83 2.22, O87 2.27, N117 2.30", "Hf101": "O114 1.98, O89 2.05, O95 2.06, O107 2.14, O88 2.20, N117 2.20", "N117": "H121 1.01, H126 1.01, Hf101 2.20, Hf98 2.30"}, "bader_charges_e": {"Hf98": 2.7, "Hf101": 2.66, "N117": -1.33}, "gap_eV": {"r²SCAN+rVV10": 4.27, "HSE06-D3(BJ)": 5.37}, "band_edges_from_the_vacuum_eV": {"r²SCAN+rVV10": {"highest_filled": -6.02, "lowest_empty": -1.75}, "HSE06-D3(BJ)": {"highest_filled": -6.7, "lowest_empty": -1.33}}, "dipole_e_Å": -0.01}, {"state": "the first arriving gas", "is": "a molecule of HF", "lengths_Å": {"F129–H130": 0.92}, "stiff_vibrations_per_cm": [4095], "bonded_neighbours_Å": {"F129": "H130 0.92", "H130": "F129 0.92"}, "bader_charges_e": {"F129": -0.72, "H130": 0.72}, "homo_lumo_gap_eV": {"r²SCAN+rVV10": 9.73, "HSE06-D3(BJ)": 10.74}}, {"state": "the second arriving gas", "is": "a molecule of NH₃", "lengths_Å": {"N131–H132": 1.01}, "stiff_vibrations_per_cm": [1670, 1671, 3475, 3592, 3594], "bonded_neighbours_Å": {"N131": "H134 1.01, H132 1.01, H133 1.01", "H132": "N131 1.01"}, "bader_charges_e": {"N131": -1.05, "H132": 0.35}, "homo_lumo_gap_eV": {"r²SCAN+rVV10": 6.23, "HSE06-D3(BJ)": 6.76}}, {"state": "the adsorbed complex", "is": "a minimum off the path, the lowest that was found with the gas whole, which may lie at another site", "energy_eV": -1.84, "lengths_Å": {"N131–H130": 2.9, "F129–H130": 1.02, "N131–H132": 1.01, "N131–Hf103": 2.41, "H130–O115": 1.37}, "bonded_neighbours_Å": {"Hf103": "O113 2.01, O93 2.07, O90 2.12, O105 2.17, O85 2.25, N118 2.23, N131 2.41", "O115": "Hf104 2.02, Hf98 2.07", "F129": "H130 1.02", "H130": "F129 1.02", "N131": "H132 1.01, H134 1.02, H133 1.02, Hf103 2.41", "H132": "N131 1.01"}, "bader_charges_e": {"Hf103": 2.68, "O115": -1.32, "F129": -0.8, "H130": 0.71, "N131": -1.16, "H132": 0.39, "sum over the atoms from the gas": -0.02}, "gap_eV": {"r²SCAN+rVV10": 4.26, "HSE06-D3(BJ)": 5.36}, "dipole_e_Å": -0.11, "other_bonds_since_the_reactants": "Hf103–N131 formed"}, {"state": "the path's start", "is": "a minimum", "energy_eV": -1.47, "lengths_Å": {"Hf101–F129": 2.22, "N131–H130": 1.22, "N117–H132": 2.97, "F129–H130": 1.19, "N131–H132": 1.01, "N117–Hf98": 2.31, "N117–Hf101": 2.23}}, {"state": "the saddle", "is": "a saddle", "energy_eV": -1.39, "lengths_Å": {"Hf101–F129": 2.08, "N131–H130": 1.05, "N117–H132": 1.54, "F129–H130": 1.61, "N131–H132": 1.14, "N117–Hf98": 2.5, "N117–Hf101": 2.32}, "angles_deg": {"H130–F129–Hf101": 113, "N117–Hf101–F129": 84, "F129–H130–N131": 142, "H132–N131–H130": 97, "N131–H132–N117": 172, "Hf98–N117–H132": 156, "Hf101–N117–H132": 93}, "imaginary_wavenumber_per_cm": 191, "bonded_neighbours_Å": {"Hf98": "O93 2.04, O115 2.05, O106 2.13, O89 2.15, O83 2.17, O87 2.26, N117 2.50", "Hf101": "O114 2.00, O95 2.06, O89 2.16, O107 2.18, O88 2.29, F129 2.08, N117 2.32", "N117": "H126 1.02, H121 1.02, Hf101 2.32, Hf98 2.50", "F129": "Hf101 2.08", "H130": "N131 1.05", "N131": "H134 1.01, H133 1.01, H130 1.05, H132 1.14", "H132": "N131 1.14"}, "bader_charges_e": {"Hf98": 2.7, "Hf101": 2.73, "N117": -1.37, "F129": -0.79, "H130": 0.54, "N131": -1.14, "H132": 0.52}, "gap_eV": {"r²SCAN+rVV10": 4.25, "HSE06-D3(BJ)": 5.11}, "dipole_e_Å": 0.56}, {"state": "the path's end", "is": "a minimum", "energy_eV": -2.0, "lengths_Å": {"Hf101–F129": 2.03, "N131–H130": 1.02, "N117–H132": 1.02, "F129–H130": 1.91, "N131–H132": 2.97, "N117–Hf98": 3.19, "N117–Hf101": 2.42}, "bonded_neighbours_Å": {"Hf98": "O93 1.99, O115 2.02, O106 2.10, O83 2.13, O89 2.13, O87 2.21", "Hf101": "O114 2.01, O95 2.02, O89 2.17, O107 2.17, O88 2.32, F129 2.03, N117 2.42", "N117": "H126 1.01, H132 1.02, H121 1.02, Hf101 2.42", "F129": "Hf101 2.03", "H130": "N131 1.02", "N131": "H134 1.01, H133 1.01, H130 1.02", "H132": "N117 1.02"}, "bader_charges_e": {"Hf98": 2.7, "Hf101": 2.73, "N117": -1.19, "F129": -0.78, "H130": 0.43, "N131": -1.12, "H132": 0.42}, "gap_eV": {"r²SCAN+rVV10": 4.21, "HSE06-D3(BJ)": 5.29}, "dipole_e_Å": 0.06}, {"state": "the surface after the step", "is": "a minimum", "lengths_Å": {"Hf101–F129": 1.98}, "stiff_vibrations_per_cm": [3726], "bonded_neighbours_Å": {"Hf98": "O93 1.99, O115 1.99, O106 2.10, O89 2.13, O83 2.15, O87 2.22", "Hf101": "O95 1.97, O114 1.98, O89 2.15, O107 2.16, O88 2.31, F129 1.98", "F129": "Hf101 1.98"}, "bader_charges_e": {"Hf98": 2.69, "Hf101": 2.69, "F129": -0.76}, "gap_eV": {"r²SCAN+rVV10": 4.25, "HSE06-D3(BJ)": 5.34}, "band_edges_from_the_vacuum_eV": {"r²SCAN+rVV10": {"highest_filled": -6.55, "lowest_empty": -2.3}, "HSE06-D3(BJ)": {"highest_filled": -7.24, "lowest_empty": -1.9}}, "dipole_e_Å": -0.32}, {"state": "the first leaving gas", "is": "a molecule of NH₃", "lengths_Å": {"N117–H132": 1.01}, "stiff_vibrations_per_cm": [1669, 1669, 3475, 3591, 3592], "bonded_neighbours_Å": {"N117": "H121 1.01, H126 1.01, H132 1.01", "H132": "N117 1.01"}, "bader_charges_e": {"N117": -1.05, "H132": 0.35}, "homo_lumo_gap_eV": {"r²SCAN+rVV10": 6.23, "HSE06-D3(BJ)": 6.76}}, {"state": "the second leaving gas", "is": "a molecule of NH₃", "lengths_Å": {"N131–H130": 1.01}, "stiff_vibrations_per_cm": [1669, 1669, 3474, 3591, 3592], "bonded_neighbours_Å": {"H130": "N131 1.01", "N131": "H130 1.01, H134 1.01, H133 1.01"}, "bader_charges_e": {"H130": 0.35, "N131": -1.05}, "homo_lumo_gap_eV": {"r²SCAN+rVV10": 6.23, "HSE06-D3(BJ)": 6.76}}]}, "structures": {"about": "Positions in Å of the reacting groups and the atoms that hold them, with the vacuum along +z. The minima and saddles are r²SCAN+rVV10's. The slab is periodic in its plane, so two bonded atoms may be printed a cell apart.", "the path's start": "O83 6.00 8.64 14.03; O87 7.80 6.46 14.62; O88 7.80 11.66 14.64; O89 8.29 9.15 14.97; O93 4.97 6.99 15.75; O95 10.06 12.16 15.70; Hf98 6.77 7.95 15.98; Hf101 8.83 10.65 16.37; O106 5.60 9.63 16.66; O107 10.71 9.55 16.72; O114 7.22 11.56 17.11; O115 7.42 6.40 17.15; N117 8.02 8.99 17.62; H121 8.58 8.20 17.93; H126 7.44 9.27 18.40; F129 9.60 11.46 18.29; H130 10.00 10.61 19.01; N131 10.42 9.61 19.57; H132 9.69 9.12 20.08; H133 10.70 9.06 18.76; H134 11.21 9.78 20.18", "the saddle": "O83 6.00 8.63 14.03; O87 7.79 6.46 14.62; O88 7.81 11.67 14.65; O89 8.29 9.15 15.01; O93 4.98 6.98 15.73; O95 10.07 12.16 15.67; Hf98 6.75 7.96 15.95; Hf101 8.86 10.67 16.42; O106 5.61 9.62 16.66; O107 10.72 9.55 16.67; O114 7.20 11.54 17.12; O115 7.44 6.45 17.16; N117 8.07 8.99 17.81; H121 8.17 7.99 17.96; H126 7.32 9.30 18.42; F129 9.65 11.47 18.18; H130 10.27 10.34 19.16; N131 10.16 9.34 19.44; H132 9.25 9.12 18.79; H133 10.95 8.78 19.14; H134 9.99 9.24 20.43", "the path's end": "O83 5.99 8.63 13.98; O87 7.78 6.45 14.62; O88 7.82 11.68 14.65; O89 8.26 9.14 15.11; O93 4.95 6.95 15.68; O95 10.09 12.17 15.65; Hf98 6.69 7.92 15.87; Hf101 8.92 10.72 16.45; O106 5.70 9.57 16.72; O107 10.74 9.54 16.68; O114 7.22 11.54 17.12; O115 7.52 6.64 17.18; N117 8.42 9.18 18.24; H121 8.21 8.17 18.16; H126 7.71 9.61 18.82; F129 9.68 11.51 18.15; H130 10.99 10.99 19.44; N131 11.76 10.48 19.87; H132 9.31 9.27 18.72; H133 12.58 11.06 19.71; H134 11.60 10.46 20.87"}, "notes_on_the_results": {"doubts": ["Another proposed path, which might be lower, came to nothing in DFT. It reacted in another way first.", "In the adsorbed complex, from which the barrier counts, the gas is bonded to Hf103 and not to the reacting site. It binds there by 1.84 eV in r²SCAN+rVV10, so much of that value may be its release, and not the reaction's own barrier."]}, "run_times": ["search for the step's paths with the learned potential PET-MAD and D3(BJ) (134 atoms): 2,913 s on 16 vCPUs (AMD EPYC).", "starts for a second search with the learned potential PET-MAD and D3(BJ) (134 atoms): 477 s on 8 vCPUs (AMD EPYC).", "searches for saddles and their ends with a learned potential, and not DFT (134 atoms): 63 s on one shared H100.", "single points on a second search's paths with the learned potential PET-MAD and D3(BJ) (134 atoms): 109 s on 4 vCPUs (AMD EPYC).", "r²SCAN+rVV10 relaxation, with the learned potential PET-MAD choosing the steps, 7 runs (126 to 134 atoms): 49 to 108 s each on 16 vCPUs (AMD EPYC, Intel Xeon, Intel Xeon 6975P-C).", "r²SCAN+rVV10 single point, with a search for lower electronic states, 10 runs (126 to 134 atoms): 86 to 249 s each on 16 vCPUs (AMD EPYC, AMD EPYC 9755, Intel Xeon, Intel Xeon 6975P-C).", "r²SCAN+rVV10 relaxation of a molecule in the DFT code, with the learned potential PET-MAD choosing the steps, 6 runs (2 to 4 atoms): 11 to 28 s each on 8 vCPUs (AMD EPYC, Intel Xeon).", "r²SCAN+rVV10 single point of a molecule in the DFT code, with a search for lower electronic states, 6 runs (2 to 4 atoms): 17 to 23 s each on 8 vCPUs (AMD EPYC).", "r²SCAN+rVV10 search for saddles and their ends in the DFT code, with the learned potential PET-MAD choosing the steps (134 atoms): 1,011 s on 16 vCPUs (AMD EPYC).", "search for the lowest product with the learned potential PET-MAD and D3(BJ), 2 runs (130 to 134 atoms): 288 to 424 s each on 16 vCPUs (AMD EPYC).", "first guesses at the step's saddles with the learned potential PET-MAD and D3(BJ) (130 atoms): 271 s on 16 vCPUs (Intel Xeon).", "relaxations with a learned potential, and not DFT (126 atoms): 26 s on one shared H100.", "checks of the proposed structures with the learned potential PET-MAD and D3(BJ) (130 atoms): 36 s on 8 vCPUs (AMD EPYC).", "relaxations with the learned potential PET-MAD and D3(BJ) (126 atoms): 56 s on 8 vCPUs (AMD EPYC).", "rev-vdW-DF2 single point, with a search for lower electronic states, 2 runs (126 to 128 atoms): 45 to 69 s each on 16 vCPUs (AMD EPYC).", "RPBE single point, with a search for lower electronic states, 2 runs (126 to 128 atoms): 39 to 108 s each on 16 vCPUs (AMD EPYC).", "HSE06-D3(BJ) single point, with a search for lower electronic states, 2 runs (126 to 128 atoms): 18 to 20 s each on one H200.", "ωB97M-V single point, with a search for lower electronic states, 2 runs (126 to 128 atoms): 42 s each on one H200.", "rev-vdW-DF2 single point of a molecule in the DFT code, with a search for lower electronic states, 4 runs (2 to 4 atoms): 9 to 15 s each on 8 vCPUs (AMD EPYC).", "RPBE single point of a molecule in the DFT code, with a search for lower electronic states, 4 runs (2 to 4 atoms): 6 to 8 s each on 8 vCPUs (AMD EPYC).", "HSE06-D3(BJ) single point of a molecule in the DFT code, with a search for lower electronic states, 4 runs (2 to 4 atoms): 10 to 13 s each on 8 vCPUs (AMD EPYC).", "ωB97M-V single point of a molecule in the DFT code, with a search for lower electronic states, 4 runs (2 to 4 atoms): 29 to 43 s each on 8 vCPUs (AMD EPYC).", "rev-vdW-DF2 single points on 4 structures in the DFT code, with a search for lower electronic states (134 atoms): 674 s on 16 vCPUs (AMD EPYC 9755).", "RPBE single points on 4 structures in the DFT code, with a search for lower electronic states (134 atoms): 246 s on 16 vCPUs (AMD EPYC 9755).", "HSE06-D3(BJ) single points on 4 structures in the DFT code, with a search for lower electronic states (134 atoms): 85 s on one H100.", "ωB97M-V single points on 4 structures in the DFT code, with a search for lower electronic states (134 atoms): 174 s on one H100.", "r²SCAN+rVV10 force constants by finite differences in the DFT code, 5 runs (126 to 134 atoms): 529 to 2,044 s each on 16 vCPUs (AMD EPYC, AMD EPYC 9755).", "r²SCAN+rVV10 force constants by finite differences in the DFT code, 4 runs (2 to 4 atoms): 25 to 72 s each on 8 vCPUs (AMD EPYC)."]}